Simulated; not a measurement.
{"formula": "CuNi2SeS2", "space_group": "Cmc2_1", "property": "plasma frequency and Fermi velocity", "method": {"name": "r²SCAN", "program": "The DFT code and BoltzTraP2 26.3.1", "known_error": "In our tests on 28 metals, its plasma frequencies missed the measured ones by 13% in the median and were mostly too high, most of all in the magnets Fe and FeSn, at 1.7 and 2.6 times the measured."}, "notes": ["BoltzTraP2 interpolated the bands from 728 irreducible k-points. The sums over the Fermi surface are at 300 K, without spin–orbit coupling. The plasma frequency is Drude's, unscreened. All electrons are taken to have one mean free path λ, which isn't calculated. Correlations that make electrons heavier are left out.", "These are the figures of the magnetic order that is given, and can change much with that order.", "The remaining notes are on the crystal's structure and ground state.", "Without a U, r²SCAN can turn an insulating sulfide or selenide with moments into a metal, as r²SCAN did GaV₄S₈ in our tests, though most such metals had no gap in HSE06 either.", "r²SCAN can give a metal moments that are too large, or that the real one lacks, and can choose the wrong order."], "structure": {"cell": {"a": 10.837, "b": 6.172, "c": 6.313}, "sites": [["Cu", "4a", 0, 0.1812, 0], ["Ni", "8b", 0.1744, 0.3594, 0.4898], ["Se", "4a", 0, 0.1872, 0.6239], ["S", "8b", 0.1739, 0.3206, 0.1388]], "relaxed_in": "r²SCAN", "starting_structure": "a calculated one from the Alexandria database"}, "values": {"plasma_frequency_eV": 1.98, "rms_fermi_velocity_1e5_m_per_s": 2.05, "resistivity_times_mean_free_path_1e-16_ohm_m2": 28.5, "lowest_plasma_frequency_eV": 1.15, "highest_plasma_frequency_eV": 2.99, "resistivity_times_mean_free_path_along_best_axis_1e-16_ohm_m2": 13.8, "resistivity_times_mean_free_path_along_worst_axis_1e-16_ohm_m2": 70.1}, "ground_state": {"method": "r²SCAN", "program": "dft", "energy_above_hull_meV_per_atom": 80, "magnetic_order": "antiferromagnetic"}, "notes_on_the_results": {"notes": ["The plasma frequency is 2.99 eV along c, 1.24 along b and 1.15 along a, with a root mean square of 1.98. On their own k-mesh, these sums have 0.63 states per eV and atom at the Fermi level.", "The resistivity times λ is 13.8 × 10⁻¹⁶ Ω m² along c, 53.2 along b and 70.1 along a, with a harmonic mean of 28.5."]}, "run_times": {"this_property": ["r²SCAN single point with band energies, 6 runs (12 atoms, 432 k-points, spin-polarised): from 73 s (bands at 114 k-points) to 2.6 min (bands at 364 k-points) on 16 vCPUs, summing to 12 min.", "BoltzTraP2, band interpolation and Boltzmann transport, 3 runs (12 atoms): from 5 s (12 bands, 114 irreducible k-points) to 7 s (14 bands, 728 irreducible k-points) on 4 vCPUs (AMD EPYC), summing to 17 s.", "Together these used 3.2 vCPU-hours."]}}